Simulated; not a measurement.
{"formula": "C24H12B2N4O4", "space_group": "P-1", "property": "relaxed structure and formation energy", "method": {"name": "r²SCAN+rVV10", "program": "dft", "known_error": "On molecular and organic crystals with hydrogen in our tests, none with a Hubbard U, it put 14 formation energies 0.1 eV per atom below their measured enthalpies, and made volumes 5% too small, on average. Its competing phases and elements may have used any of our builds. Put on one zero, their energies agreed within 0.13 meV per atom in nine of ten, but about one magnetic run in fifty ended in another state."}, "notes": ["The hull is built from a list of measured and predicted phases of these elements, in the same method. Most of those were relaxed by a learned potential and then loosely by DFT, which in a few left the potential's cell as it was.", "The formation energy leaves out zero-point energy, which matters with so much hydrogen.", "The cohesive energy is relative to free atoms, and not to free molecules.", "An organic compound can lie far above the hull and still keep, since its bonds change only over high barriers.", "The groups are judged by their atoms' distances, and leave out bonds to metals.", "A label such as C1 counts that element's sites, in the structure's order.", "The formation energy is relative to graphite, H₂ molecules, α-rhombohedral B, O₂ molecules and N₂ molecules.", "Our list of phases has no other structure of this formula, so none was compared."], "caution": "Some of these results are doubtful; see the notes after them.", "structure": {"cell": {"a": 7.057, "b": 8.482, "c": 9.047, "alpha": 68.12, "beta": 83.23, "gamma": 74.91}, "sites": [["C", "2i", 0.0145, 0.047, 0.2958], ["C", "2i", 0.0545, 0.8673, 0.3643], ["C", "2i", 0.0803, 0.3851, 0.8771], ["C", "2i", 0.1709, 0.1232, 0.2879], ["C", "2i", 0.2387, 0.7675, 0.4219], ["C", "2i", 0.2865, 0.3474, 0.8864], ["C", "2i", 0.2987, 0.0343, 0.9743], ["C", "2i", 0.3557, 0.0231, 0.3456], ["C", "2i", 0.3713, 0.4927, 0.8432], ["C", "2i", 0.3939, 0.1748, 0.9408], ["C", "2i", 0.3942, 0.8412, 0.414], ["C", "2i", 0.4, 0.8657, 0.0324], ["H", "2i", 0.1305, 0.8756, 0.7456], ["H", "2i", 0.1491, 0.264, 0.2363], ["H", "2i", 0.1439, 0.066, 0.9503], ["H", "2i", 0.3285, 0.7598, 0.0559], ["H", "2i", 0.4714, 0.089, 0.3359], ["H", "2i", 0.4634, 0.238, 0.54], ["B", "2i", 0.0416, 0.5911, 0.4686], ["O", "2i", 0.0707, 0.2414, 0.6072], ["O", "2i", 0.2324, 0.5945, 0.4881], ["N", "2i", 0.089, 0.5881, 0.1273], ["N", "2i", 0.436, 0.6145, 0.8059]], "relaxed_in": "r²SCAN+rVV10", "before_relaxation": {"source": "a measured one from the Crystallography Open Database", "space_group": "P-1", "cell": {"a": 7.2, "b": 8.56, "c": 9.414, "alpha": 67, "beta": 83.16, "gamma": 75.47}, "sites": [["C", "2i", 0.0244, 0.0455, 0.2996], ["C", "2i", 0.0623, 0.8665, 0.368], ["C", "2i", 0.0825, 0.3803, 0.8768], ["C", "2i", 0.1815, 0.1194, 0.2912], ["C", "2i", 0.2384, 0.7667, 0.4235], ["C", "2i", 0.2879, 0.3425, 0.8883], ["C", "2i", 0.303, 0.0289, 0.9779], ["C", "2i", 0.3602, 0.0183, 0.3461], ["C", "2i", 0.3704, 0.4923, 0.8453], ["C", "2i", 0.393, 0.1751, 0.9407], ["C", "2i", 0.3935, 0.8383, 0.4153], ["C", "2i", 0.4036, 0.8642, 0.0342], ["H", "2i", 0.0981, 0.8863, 0.739], ["H", "2i", 0.1645, 0.2424, 0.2464], ["H", "2i", 0.1696, 0.051, 0.9618], ["H", "2i", 0.3404, 0.7716, 0.0581], ["H", "2i", 0.4627, 0.0738, 0.336], ["H", "2i", 0.4849, 0.2314, 0.5454], ["B", "2i", 0.0417, 0.5911, 0.4697], ["O", "2i", 0.0647, 0.2424, 0.6046], ["O", "2i", 0.2302, 0.5919, 0.4895], ["N", "2i", 0.0819, 0.5918, 0.1291], ["N", "2i", 0.4326, 0.614, 0.8088]]}}, "values": {"formation_energy_eV_per_atom": -0.078, "energy_above_hull_meV_per_atom": 396, "cohesive_energy_eV_per_atom": 5.65, "band_gap_eV": 0.86, "gap_is_direct": false, "least_direct_gap_eV": 0.88, "density_g_per_cm3": 1.51, "volume_Å3_per_atom": 10.54, "magnetic_order": "none", "covalent_groups_of_non_metals_per_formula_unit": {"C12H8B2O4": 1, "C12H4N4": 1}, "dimensions_of_bonding": 0, "is_polar": false, "nearest_neighbours_Å": {"C–H": 1.08, "C–N": 1.16, "C–C": 1.35, "C–O": 1.37, "B–O": 1.39}, "neighbours": {"C1, C4, C7, C8, C11 and C12": "1 H at 1.08 Å and 2 C at 1.35 to 1.44 Å (C–C–C 116 to 122°)", "C2 and C5": "1 O at 1.37 to 1.38 Å and 2 C at 1.38 to 1.39 Å", "C3 and C9": "1 N at 1.16 Å and 1 C at 1.41 Å (N–C–C 178°)", "C6 and C10": "3 C at 1.39 to 1.44 Å", "H1, H2, H3, H4, H5 and H6": "1 C at 1.08 Å", "B": "2 O at 1.39 Å (111° apart) and 1 B at 1.67 Å", "O1 and O2": "1 C at 1.37 to 1.38 Å and 1 B at 1.39 Å (C–O–B 105°)", "N1 and N2": "1 C at 1.16 Å"}, "lowest_mixture_of_other_formulas": [{"formula": "C", "share_of_atoms": 0.511}, {"formula": "NH3", "space_group": "P2_13", "share_of_atoms": 0.203, "formation_energy_eV_per_atom": -0.365, "structure_is_from": "the Materials Project"}, {"formula": "NH4B3O5", "space_group": "C2/c", "share_of_atoms": 0.188, "formation_energy_eV_per_atom": -1.793, "structure_is_from": "the Materials Project"}, {"formula": "NH4CH2O2N", "space_group": "Ibam", "share_of_atoms": 0.08, "formation_energy_eV_per_atom": -0.731, "structure_is_from": "the Materials Project"}, {"formula": "C3H6N6", "space_group": "P2_1/c", "share_of_atoms": 0.018, "formation_energy_eV_per_atom": -0.23}], "energy_above_that_mixture_meV_per_atom": 396}, "measured": ["Measured at 173 K: a = 7.200 Å, b = 8.560 Å, c = 9.414 Å, α = 67.00°, β = 83.16° and γ = 75.47° (Marder et al., Journal of the Chemical Society, Dalton Transactions, 1999; COD 7702380). The relaxed volume is 6.2% smaller. In the measured cell, the relaxed fractional coordinates put every atom but H within 0.08 Å of its measured place, and every H within 0.24 Å. A measured place of H is often rough, above all where it was found with X-rays, which hardly see H and put it too near the atom that it is bonded to.", "Measured: volume 11.24 Å³/atom (173 K, diffraction)."], "notes_on_the_results": {"notes": ["DFT reaches this structure both by itself and after a learned potential has taken the relaxation's first steps. No distortion of lower symmetry was looked for, except any that an order of spins or orbitals brings, so the crystal may be unstable against one.", "Its volume ends 6% smaller than in the measured structure from which it began. The calculation leaves out thermal and zero-point expansion.", "The strongest bonds, judged by their lengths, form separate C₁₂H₈B₂O₄ and C₁₂H₄N₄ groups, and the shortest contact between those is H–N at 2.39 Å. That joins two of one kind of part, and not parts of different kinds. Between atoms other than H it is B–N at 3.08 Å.", "No moments survive from a start with parallel spins.", "The band gap is indirect, from a point near k = (0.14, 0.23, 0.24) to a point near k = (−0.15, 0.29, 0.28). At their nearest, the two edges' k-points lie 0.29 Å⁻¹ apart. The least direct gap lies at the zone-boundary point k = (0, 0.5, 0.5). Here k is in the reciprocal axes of the conventional cell.", "In our tests on crystals of molecules, so narrow a gap in r²SCAN+rVV10 was typically 25 to 40% narrower than HSE06's, which may itself be too narrow."]}, "run_times": {"relaxation_and_ground_state": ["The learned potential PET-MAD, first guess at the structure, which DFT may not use (46 atoms): 48 s on 4 vCPUs (AMD EPYC).", "r²SCAN+rVV10 single point, 2 runs (46 atoms, spin-polarised): 12 s (18 k-points) and 16 s (24 k-points) on 16 vCPUs (AMD EPYC).", "r²SCAN+rVV10 relaxation, 5 runs (46 atoms): from 13 s (36 k-points, 2 steps) to 48 s (36 k-points, 14 steps) on 16 vCPUs (AMD EPYC), summing to 2.0 min.", "r²SCAN+rVV10 single point with band energies, 3 runs (46 atoms, 60 k-points): from 17 s (bands at 15 k-points) to 32 s (bands at 190 k-points) on 16 vCPUs (AMD EPYC), summing to 67 s.", "Together these used 61 vCPU-minutes."]}}